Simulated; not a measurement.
{"formula": "Ba2GeP2", "space_group": "P2_1/c", "property": "point defect", "of": {"defect": "O on P's site", "site": ["P", "4e", 0.2369, 0.5988, 0.6582]}, "method": {"name": "HSE06 supercell at one k-point, with the atoms held where r²SCAN+rVV10 left them after a search in PBEsol, and corrected for its size", "program": "VASP 6.6.1, with our DFT code for the band gap and the permittivities, and pydefect 0.10.1 for the correction"}, "notes": ["Charges from +3 to −3 were calculated, in a supercell of 60 atoms whose images lie 9.5 Å apart. There, at one mean-value k-point, away from Γ, VASP relaxed 26 defect structures with PBEsol, and then, with r²SCAN+rVV10, the best at each charge that the defect held. A relaxation stops, often at its first step in the second functional, once it is predicted to gain under 4 meV more in the first or 8 meV in the second, and that gain is counted. One that runs out of steps may have up to 50 meV left. The size correction (after Kumagai and Oba) uses a static permittivity of 14.8 to 19.2 by axis. Of two sites it is on the one that is lowest at a charge of +1, by 0.08 eV in PBEsol. Its other charges were started only there, and on another site its levels may differ.", "Only the nearest neighbours are listed, so longer bonds may be left out."], "caution": "The crystal's structure or ground state is in some doubt; see the notes after the results.", "structure": {"cell": {"a": 8.561, "b": 9.536, "c": 7.493, "beta": 105.97}, "sites": [["Ba", "4e", 0.0077, 0.1427, 0.2611], ["Ba", "4e", 0.4805, 0.6628, 0.0993], ["Ge", "4e", 0.357, 0.0296, 0.9737], ["P", "4e", 0.2369, 0.5988, 0.6582], ["P", "4e", 0.2446, 0.096, 0.6726]], "relaxed_in": "r²SCAN+rVV10", "starting_structure": "a calculated one from the Materials Project"}, "values": {"host_band_gap_eV": 0.94, "stable_charges": [1, -1], "transition_levels": [{"charges": "+1/-1", "above_valence_band_eV": 0.58, "below_conduction_band_eV": 0.36}]}, "ground_state": {"method": "r²SCAN+rVV10", "program": "our DFT code", "energy_above_hull_meV_per_atom": 0, "magnetic_order": "none"}, "notes_on_the_results": {"notes": ["VASP then ran HSE06 on five of the defect's structures and on the perfect cell, with the atoms held. Those are the states that were stable in r²SCAN or might become so, and the hybrid hasn't tested any other charge. The valence-band top is the perfect cell's highest level, moved by r²SCAN's step from its k-point to the true top, and the gap of 0.9 eV is HSE06's by our DFT code.", "As the Fermi level rises through the gap, the defect's charge goes from +1 to −1. (+1/−1) lies 0.58 eV above the valence-band top and 0.36 eV below the conduction-band bottom. It takes more than one electron at once (negative U), and there the charge 0 lies 0.17 eV higher.", "Counting from the valence-band top, the study from r²SCAN+rVV10's energies, in the same gap, has (+1/−1) at 0.50 eV.", "At a charge of +1, it has 1 Ge at 1.85 Å, where P had 1 Ge at 2.29 Å, and lies 0.7 Å off the site. At a charge of −1, it has 4 Ba at 2.54 to 2.66 Å, where P had 1 Ge at 2.29 Å (of which 1 Ge is now 3.48 Å away), and lies 1.2 Å off the site, and one Ba atom has moved 1.0 Å towards the defect's site.", "The remaining notes are on the crystal's structure and ground state.", "At its size, the gap in r²SCAN+rVV10 is typically 20 to 40% too narrow, by our tests, and can be under half the real one."], "on_the_method": {"known_error": "Twenty donors' levels were 0.13 eV from measured ones on average, but the eight deeper than 0.1 eV were 0.3 off and the worst 1.2."}}, "run_times": {"this_property": ["Our DFT code, r²SCAN single point (20 atoms, 20 k-points): 18 s on 4 vCPUs (AMD EPYC).", "Our DFT code, r²SCAN single point (20 atoms, 72 k-points): 11 s on 16 vCPUs (AMD EPYC).", "Our DFT code, r²SCAN single point with band energies, 5 runs (20 atoms): from 12 s (36 k-points, bands at 4 k-points) to 28 s (40 k-points, bands at 103 k-points) on 16 vCPUs, summing to 95 s.", "Our DFT code, HSE06 single point with band energies (20 atoms, 36 k-points, bands at 2 k-points): 4.2 min on 32 vCPUs (Intel Xeon).", "Our DFT code, r²SCAN DFPT Γ-point phonons, permittivity and Born charges with their ground state (20 atoms, 40 k-points, further k-points of its own for the field's response): 3.3 min on 16 vCPUs (Intel Xeon).", "pydefect, finite-size charge corrections, 49 runs: 2 to 7 s each on 4 vCPUs, summing to 2.1 min.", "Its runs, timed or not, include those on the perfect crystal, and the semilocal search for the defect's structures."]}}